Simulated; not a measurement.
{"formula": "YAlGeO5", "space_group": "C2/c", "property": "spin–orbit splittings at the band edges", "method": {"name": "r²SCAN with spin–orbit coupling", "program": "dft", "known_error": "In our tests on 11 semiconductors with no atom heavier than tellurium, r²SCAN's split-off energies were typically 5% under the measured ones (in Carrier and Wei, arXiv:cond-mat/0403409), while its gaps are usually too narrow, and its spin splittings have had only one test against measurement (Sakano et al., arXiv:1205.3005)."}, "notes": ["The bands, and so the gap, were made self-consistent with spin–orbit coupling, with no atom moved.", "The crystal has an inversion, which with time reversal keeps every level twofold, so no band's spins are split.", "Coordinates of k are in the reciprocal axes of the conventional cell.", "The remaining notes are on the crystal's structure and ground state.", "The gap in r²SCAN is typically 20 to 30% too narrow, by our tests."], "caution": "The crystal's structure or ground state is in some doubt; see the notes after the results.", "values": {"r²SCAN_gap_without_the_coupling_eV": 4.22, "r²SCAN_gap_with_the_coupling_eV": 4.22, "valence_top_at": "near k = (0.28, 0.02, −0.23)", "conduction_bottom_at": "Γ", "valence_spin_splitting_meV": 0, "valence_spin_splitting_coefficient_α_eV_Å": 0, "conduction_spin_splitting_meV": 0, "conduction_spin_splitting_coefficient_α_eV_Å": 0}, "structure": {"cell": {"a": 6.518, "b": 8.69, "c": 6.836, "beta": 112.33}, "sites": [["Y", "4e", 0, 0.3208, 0.25], ["Al", "4a", 0, 0, 0], ["Ge", "4e", 0, 0.6771, 0.25], ["O", "4e", 0, 0.0718, 0.25], ["O", "8f", 0.1092, 0.2078, 0.6033], ["O", "8f", 0.1871, 0.4472, 0.9318]], "relaxed_in": "r²SCAN", "starting_structure": "a calculated one from the Alexandria database"}, "ground_state": {"method": "r²SCAN", "program": "dft", "energy_above_hull_meV_per_atom": 65, "magnetic_order": "none"}, "notes_on_the_results": {"notes": ["Without the coupling, neither edge is a threefold level that lies clear of the other bands, so no split-off energy is given.", "The remaining notes are on the crystal's structure and ground state.", "The crystal lies 65 meV per atom above another structure of this formula, one from the Materials Project in space group Pbam."]}, "run_times": {"this_property": ["r²SCAN+SOC single point with band energies (16 atoms, 48 k-points, with a search for the band edges over many further k-points): 14 s on 16 vCPUs (AMD EPYC)."]}}